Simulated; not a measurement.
{"fragment": "Mo(NH)Br2", "formula": "MoHNBr2", "face": "β-Mo₂N(001)", "about": "Part of a network of reactions for the thermal atomic layer deposition of Mo2N on itself. The slab was cut from the crystal at rev-vdW-DF2's lattice (a = 4.244, c = 7.987 Å), and is 10.3 Å thick, with its lowest 67% of atoms held and Mo and N outermost. In rev-vdW-DF2 it had the lowest surface energy of 12 endings with the film's own formula, of 8 low-index faces that aren't polar, each in its smallest cell. In rev-vdW-DF2's tests of this slab with Cl, CO and an adatom, a finer k-mesh than the energies' moved an energy of adsorption by up to 0.03 eV (1.3%), a wider cell (where the site was the same) by 0.01 eV (0.4%), and more held layers by 0.01 eV (0.6%), where the percentages are of those energies' mean size. In rev-vdW-DF2 3.5% of the bulk crystal's phonon modes are imaginary, down to 125i cm⁻¹, so it may distort, though this slab didn't. By that functional's static energies this ending would take up more N wherever the film is stable, so a lone fragment here binds to a face that would probably be partly covered. Vibrations are taken on a rigid slab, so by the reduced mass the stretch of a bond to one of its N, other than H's, can be a quarter or more too low. The film is taken to be this form of the crystal, though it may grow in another, or be amorphous.", "method": "Plane-wave PAW DFT. rev-vdW-DF2 made the structures and vibrations, from starts that learned potentials proposed, and r²SCAN+rVV10, optB88-vdW and RPBE are single points on those structures. optB88-vdW is close kin to rev-vdW-DF2, so their agreement shows little, and RPBE has no dispersion, so it binds large fragments too weakly. A star marks what is adsorbed. Each fragment is alone in its cell on a clean face, where a film that grows is crowded and rough. Energies are electronic, with no zero-point energy unless they say so. The slab is Mo72N36, with its lowest 72 atoms held, in a cell of 1.08 nm² by 27.5 Å, with a dipole correction. Its k-mesh is 2×2 shifted for structures and 3×3 shifted for energies, which are extrapolated from a Gaussian smearing of 0.2 eV. Each energy had a search for lower electronic states. rev-vdW-DF2's also tested for a magnet, and the other methods have spin only where it found one. Free molecules and solids were relaxed in rev-vdW-DF2 too, in cells and meshes of their own, and each method has one cutoff for them and the slab. Atoms count as bonded within 1.22 times the sum of their covalent radii plus 0.1 Å, and hollows of different stacking aren't told apart. Wavenumbers are with the slab held still, so by the reduced mass the stretch of a bond to one of its atoms is too low, by up to about half where that atom is much the lighter.", "search": "The learned potential PET-MAD relaxed 112 starts, which were made by docking it at random sites. It then tried 64 changes to the lowest. Another learned potential relaxed 144 more starts. DFT relaxed 5 of the proposed structures.", "known_errors": ["Against 9 binding energies of H, O and small molecules on Ru, Rh and Ir, derived from measurements, the mean absolute error was 0.33 eV (29% of the mean size) in rev-vdW-DF2, 0.49 (43%) in r²SCAN+rVV10, 0.33 (29%) in optB88-vdW and 0.29 (25%) in RPBE. In rev-vdW-DF2, all of them were too strong. RPBE's error is mostly that of NH₃ and two alkanes, which it binds too weakly or not at all. In rev-vdW-DF2, 7 differences between them of over 0.2 eV (0.61 on average) were 25% off, and 100% had the right sign. So rev-vdW-DF2 missed our pass mark (0.2 eV and 25%, with differences under 50% off and 85% right in sign). Trends between faces are barely tested. No measured case had a halogen, a precursor or a large ligand, or was on Mo or a compound.", "In all 26 whole reactions that were checked against tabulated enthalpies (of metal halides, carbonyls and RuO₄), all four methods put the way from the gaseous precursor to the film too far uphill, by a mean 1.6 to 1.9 eV a molecule (47% to 57% of the mean size). Their spread doesn't show this error, and how it's shared among the steps is unknown.", "A random 75 early fragments were searched again, about three times as hard and from another seed. In rev-vdW-DF2 that found a state over 0.1 eV lower (3% of a mean formation energy) in 6 of them, by at most 0.8 eV. The larger ones among them had had about 50 to 65 starts on PET-MAD, where later ones have 112."], "first_starts_that_became_something_else_on_PET-MAD": {"Mo(NH)Br* + Br*": 61}, "formation_energy_eV": {"reaction": "Mo(solid) + 2 HBr(g) + NH3(g) → Mo(NH)Br2* + 2 H2(g)", "rev-vdW-DF2": -3.49, "r²SCAN+rVV10": -3.89, "optB88-vdW": -3.72, "RPBE": -1.98, "range": "1.91 eV, 58% of their mean size (0.40 eV without RPBE)", "signs": "agree"}, "in_rev-vdW-DF2": {"bonded": "Mo to 4 Mo and 1 N; Br to 1 Mo (×2); N to 2 Mo", "bonds_to_the_slab_Å": {"Mo1–N(s)": [1.98], "Mo1–Mo(s)": [2.6, 2.61, 2.99, 3.02], "Br2–Mo(s)": [2.69], "Br3–Mo(s)": [2.69], "N4–Mo(s)": [2.14, 2.18]}, "own_bonds_Å": {"Mo1–Br2": 2.57, "Mo1–Br3": 2.57, "Mo1–N4": 2.02, "N4–H5": 1.03}, "bader_charge_e": -0.86, "bader_charges_e": {"Mo1": 1.05, "Br2": -0.51, "Br3": -0.51, "N4": -1.26, "H5": 0.36}, "work_function_eV": {"clean": 4.15, "with_it": 4.17}, "d_band_centre_of_the_bonded_atoms_when_clean_eV": -0.3, "largest_move_of_a_slab_atom_Å": 0.42, "wavenumbers_cm-1": "35 57 88 104 121 133 207 223 283 316 434 581 716 769 3346", "poses_and_their_eV_above_it_on_the_structures_mesh": [["Mo to 4 Mo and 1 N; Br to 1 Mo (×2); N to 2 Mo", 0.0], ["Mo to 4 Mo and 1 N; Br to 2 Mo; N to 2 Mo", 0.07], ["Mo to 2 Mo and 1 N; Br to 1 Mo (×2); N to 2 Mo", 0.23]], "structure_Å": "Mo1 0.00 0.00 1.54; Br2 1.78 -1.57 2.51; Br3 -1.86 -1.46 2.54; N4 -0.08 2.00 1.31; H5 -0.13 2.68 2.07; Mo(s) -1.43 1.89 -0.34; Mo(s) 1.57 -1.22 -0.15; N(s) 0.03 0.31 -0.41; Mo(s) 1.50 1.91 -0.20; Mo(s) -1.61 -1.20 -0.12"}, "doubts": ["Some of these results are doubtful; see the notes after them."], "notes_on_the_results": {"doubts": ["In DFT 2 of its 5 starts didn't stay whole, and the lowest of those became Mo(NH)Br* + Br*, so this minimum may be a high and short-lived one, whose energy is no guide to how strongly the face binds it."]}, "run_times": ["a search for a fragment's poses with the learned potential PET-MAD (113 atoms): 822 s on 16 vCPUs (Intel Xeon).", "relaxations with a learned potential, and not DFT (113 atoms): 16 s on one shared H100.", "rev-vdW-DF2 relaxation of a slab, 6 runs (108 to 113 atoms): 56 to 989 s each on 16 vCPUs (AMD EPYC, Intel Xeon).", "rev-vdW-DF2 single point on a slab, with a search for lower electronic states, 4 runs (108 to 113 atoms): 31 to 1,487 s each on 16 vCPUs (AMD EPYC, Intel Xeon).", "r²SCAN+rVV10 single point on a slab, with a search for lower electronic states, 2 runs (108 to 113 atoms): 227 to 485 s each on 16 vCPUs (AMD EPYC, Intel Xeon).", "optB88-vdW single point on a slab, with a search for lower electronic states, 2 runs (108 to 113 atoms): 95 to 169 s each on 16 vCPUs (Intel Xeon).", "RPBE single point on a slab, with a search for lower electronic states, 2 runs (108 to 113 atoms): 122 to 145 s each on 16 vCPUs (Intel Xeon).", "rev-vdW-DF2 force constants of an adsorbate by finite differences in the DFT code (113 atoms): 570 s on 16 vCPUs (AMD EPYC)."]}